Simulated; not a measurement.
{"step": "C2H5* → CH3CH* + H*", "face": "hexagonal MoSi₂(10-11)", "about": "Part of a network of reactions for the thermal atomic layer deposition of MoSi2 on itself. The slab was cut from the crystal at rev-vdW-DF2's lattice (a = 4.612, c = 6.600 Å), and is 6.8 Å thick, with its lowest 45% of atoms held and Si outermost. In rev-vdW-DF2 it had the lowest surface energy, by only 0.7%, of 24 endings of 6 low-index faces that aren't polar, each in its smallest cell, at chemical potentials midway between those of the film's equilibria with its two neighbouring solids. In rev-vdW-DF2's tests of this slab with Cl, CO and an adatom, a finer k-mesh than the energies' moved an energy of adsorption by up to 0.02 eV (1.5%), a wider cell (where the site was the same) by 0.02 eV (1.3%), and more held layers by 0.03 eV (2.0%), where the percentages are of those energies' mean size. The solid MoSi2 of a cycle's reactions is the usual form, against which this one's static energy is +0.028 eV an atom in rev-vdW-DF2. The film is taken to be this form of the crystal, though it may grow in another, or be amorphous.", "method": "Plane-wave PAW DFT in our DFT code. rev-vdW-DF2 made the structures and vibrations, from starts that learned potentials proposed, and r²SCAN+rVV10, optB88-vdW and RPBE are single points on those structures. optB88-vdW is close kin to rev-vdW-DF2, so their agreement shows little, and RPBE has no dispersion, so it binds large fragments too weakly. A star marks what is adsorbed. Each fragment is alone in its cell on a clean face, where a film that grows is crowded and rough. Energies are electronic, with no zero-point energy unless they say so. The slab is Mo18Si42, with its lowest 27 atoms held, in a cell of 1.07 nm² by 22.5 Å, with a dipole correction. Its k-mesh is 2×2 shifted for structures and 3×3 for energies, which are extrapolated from a Gaussian smearing of 0.2 eV. Each energy had a search for lower electronic states. rev-vdW-DF2's also tested for a magnet, and the other methods have spin only where it found one. Wavenumbers are with the slab held still, so by the reduced mass the stretch of a bond to one of its atoms is too low, by up to about half where that atom is much the lighter. Reactants and products are each at their lowest found, and apart, from runs that aren't among those timed here. Atoms count as bonded within 1.22 times the sum of their covalent radii plus 0.1 Å, and hollows of different stacking aren't told apart.", "search": "The learned potential PET-MAD began 18 scans and 40 guesses with the bonds half made, and refined the lowest, which it also tried at 24 other places. Another learned potential climbed from 32 copies of the lowest tops. DFT tried 3 of the lowest paths, and a lower one may exist. Moves between sites and conformers are taken to be faster than the step. One calculator jumped between all these structures, which is the likely cause of any warning on its trajectory's energy.", "known_errors": ["Against 15 barriers of small molecules on Ru, Rh, Ir and NiAl, derived from measurements (three are those of functionals that match molecular beams, one of them RPBE), the mean absolute error was 0.41 eV (46% of the mean size) in rev-vdW-DF2, 0.50 (55%) in r²SCAN+rVV10, 0.35 (39%) in optB88-vdW and 0.16 (18%) in RPBE. On average rev-vdW-DF2 put the 7 from the gas 0.56 eV (77%) too low, the 5 splittings on the surface 0.29 eV (31%) too low and the 3 recombinations 0.28 eV (22%) too high. In rev-vdW-DF2, 29 differences between them of over 0.2 eV (0.87 on average) were 58% off, and 86% had the right sign. So rev-vdW-DF2 missed our pass mark (0.2 eV and 25%, with differences under 50% off and 85% right in sign). RPBE met it. Trends between faces are barely tested. No measured case had a halogen, a precursor or a large ligand, or was on Mo or a silicide.", "A random 162 steps were searched again on PET-MAD alone, about three times as hard and from another seed. In rev-vdW-DF2 its top was over 0.1 eV lower (about 14% of a typical barrier) in 24, and that much higher in 11. Only 10 of the lower ones were converged saddles that lead to the products, and those were at most 0.5 eV lower.", "As a test of the program alone, VASP made r²SCAN+rVV10 single points on the same structures for 1099 steps of smaller fragments without spin. Its barriers differed from our DFT code's by a mean 0.004 eV (0.6% of their mean size), and by at most 0.03."], "outcome": "The top is a saddle that was converged on DFT's forces, with a negative curvature along its mode. DFT relaxations from its two sides gave the structures before and after it. Those could stop at 0.05 eV/Å, so either may be a shelf and no true minimum.", "top_above_the_reactants_eV": {"rev-vdW-DF2": 0.77, "r²SCAN+rVV10": 0.84, "optB88-vdW": 0.84, "RPBE": 1.02, "range": "0.25 eV, 29% of their mean size (0.07 eV without RPBE)"}, "reaction_energy_eV": {"rev-vdW-DF2": -0.07, "r²SCAN+rVV10": -0.14, "optB88-vdW": -0.05, "RPBE": 0.03, "range": "0.17 eV, of values near zero (0.09 eV without RPBE)", "signs": "too near zero to tell"}, "rates": {"about": "By transition-state theory, at kT/h over the highest in free energy of the top and the two sides, with no tunnelling, diffusion or count of equivalent paths. Where two fragments meet, a constant is per site, and is to be multiplied by both coverages. The adsorbate's atoms vibrate harmonically on a rigid slab, with imaginary modes and those under 50 cm⁻¹ raised to that, which understates the entropy of what is loosely bound.", "°C": [200, 300, 400], "forward": {"rev-vdW-DF2_zero_point_change_to_the_top_eV": -0.15, "rev-vdW-DF2_prefactor_over_the_top_at_300_°C_per_s": "1.2e+12", "log10_rate_constant_per_s": {"rev-vdW-DF2": [5.4, 6.6, 7.5], "r²SCAN+rVV10": [4.8, 6.1, 7.0], "optB88-vdW": [4.7, 6.0, 7.0], "RPBE": [2.8, 4.4, 5.6], "range": [2.6, 2.2, 1.9], "range_without_RPBE": [0.7, 0.6, 0.5]}}, "backward": {"rev-vdW-DF2_zero_point_change_to_the_top_eV": -0.04, "rev-vdW-DF2_prefactor_over_the_top_at_300_°C_per_s": "8.0e+12", "log10_rate_constant_per_s": {"rev-vdW-DF2": [4.2, 5.8, 6.9], "r²SCAN+rVV10": [2.9, 4.7, 6.0], "optB88-vdW": [3.8, 5.4, 6.6], "RPBE": [2.7, 4.5, 5.8], "range": [1.5, 1.3, 1.1], "range_without_RPBE": [1.3, 1.1, 0.9]}}}, "in_rev-vdW-DF2": {"apart": {"C2H5*": "C to 1 Si", "CH3CH*": "C to 2 Si", "H*": "H to 1 Mo and 1 Si"}, "along_the_path": {"before": {"eV_against_the_top_on_the_structures_mesh": -0.61, "parting_C1–H2_Å": 1.13, "bonded": "C to 1 Si; H to 1 Mo"}, "top": {"eV_against_the_top_on_the_structures_mesh": 0.0, "parting_C1–H2_Å": 1.66, "bonded": "C to 1 Mo and 1 Si; H to 1 Mo"}, "after": {"eV_against_the_top_on_the_structures_mesh": -0.19, "parting_C1–H2_Å": 2.31, "bonded": "C to 1 Mo and 1 Si; H to 1 Mo and 1 Si"}}, "at_the_top": {"bonds_to_the_slab_Å": {"C1–Si(s)": [1.9], "C1–Mo(s)": [2.41], "H2–Mo(s)": [1.79]}, "own_bonds_Å": {"C1–H3": 1.1, "C1–C4": 1.52, "C4–H5": 1.1, "C4–H6": 1.1, "C4–H7": 1.1}, "bader_charge_e": -1.0, "bader_charges_e": {"C1": -0.87, "H2": -0.19, "H3": 0.03, "C4": 0.03, "H5": -0.0, "H6": -0.0, "H7": 0.0}, "work_function_eV": {"clean": 5.07, "with_it": 4.69}, "d_band_centre_of_the_bonded_atoms_when_clean_eV": -0.1, "largest_move_of_a_slab_atom_Å": 0.33, "wavenumbers_cm-1": "891i 130 168 204 285 361 491 593 941 988 1023 1041 1229 1351 1420 1425 1648 2903 2942 2961 2988", "structure_Å": "C1 0.00 0.00 1.00; H2 0.97 1.27 0.55; H3 -0.44 0.81 1.60; C4 0.85 -0.88 1.90; H5 1.18 -1.81 1.40; H6 1.76 -0.35 2.21; H7 0.29 -1.16 2.81; Mo(s) 0.85 0.70 -1.15; Si(s) -1.49 -0.74 0.08"}}, "run_times": ["a search for a fragment's poses with the learned potential PET-MAD (67 atoms): 205 s on 16 vCPUs (Intel Xeon).", "a search for a step's saddles with the learned potential PET-MAD (67 atoms): 1,390 s on 16 vCPUs (Intel Xeon).", "rev-vdW-DF2 search for a saddle and its ends in our DFT code, with the learned potential PET-MAD choosing the steps, 2 runs (67 atoms): 235 to 408 s each on 16 vCPUs (AMD EPYC, Intel Xeon).", "rev-vdW-DF2 relaxation of a slab in our DFT code (60 atoms): 35 s on 16 vCPUs (Intel Xeon).", "rev-vdW-DF2 single point on a slab in our DFT code, with a search for lower electronic states, 3 runs (60 to 67 atoms): 17 to 202 s each on 16 vCPUs (AMD EPYC).", "r²SCAN+rVV10 single point on a slab in our DFT code, with a search for lower electronic states, 2 runs (60 to 67 atoms): 61 to 149 s each on 16 vCPUs (AMD EPYC, Intel Xeon).", "optB88-vdW single point on a slab in our DFT code, with a search for lower electronic states, 2 runs (60 to 67 atoms): 94 to 101 s each on 16 vCPUs (Intel Xeon).", "RPBE single point on a slab in our DFT code, with a search for lower electronic states, 2 runs (60 to 67 atoms): 20 to 34 s each on 16 vCPUs (AMD EPYC, Intel Xeon).", "searches for saddles and their ends with a learned potential, and not DFT (67 atoms): 17 s on one shared H100.", "rev-vdW-DF2 force constants of an adsorbate by finite differences in our DFT code, 2 runs (67 atoms): 138 to 362 s each on 16 vCPUs (AMD EPYC)."]}